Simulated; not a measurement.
{"formula": "CuHgCr4S8", "space_group": "F-43m", "property": "electric field gradients and quadrupole couplings", "method": {"name": "r²SCAN", "program": "dft", "known_error": "In our tests on 74 crystals, none a known magnet or with a U, 83 quadrupole couplings lay typically 10% from the measured ones, but small ones can be far off, and in four salts with nearly degenerate d orbitals Fe's Mössbauer splittings were mostly 1.6 to 3 times too large."}, "notes": ["The gradients are for atoms at rest. Vzz is the tensor's principal value of largest size. A coupling is the size of eQVzz/h, for the isotope's tabulated quadrupole moment Q (Stone, IAEA, INDC(NDS)-0833, 2021). A site's number counts its element's sites in the structure's order.", "Spin–orbit coupling is left out, which can move the gradients at and beside Hg. In our tests it moved some heavy elements' by next to nothing, and Bi's in Bi₂Se₃ by over half.", "The gradients are those of the magnetic state, whose order, uneven filling of the orbitals or slight distortion can give a site a gradient or an asymmetry that the structure's symmetry forbids. Where it makes a site's atoms differ, the largest is given. An NQR line leaves out the hyperfine field of that order, which would split it.", "The remaining notes are on the crystal's structure and ground state.", "Without a U, r²SCAN can turn an insulating sulfide or selenide with moments into a metal, as r²SCAN did GaV₄S₈ in our tests, though most such metals had no gap in HSE06 either.", "r²SCAN can give a metal moments that are too large, or that the real one lacks, and can choose the wrong order."], "caution": "Some of these results are doubtful; see the notes after them.", "structure": {"cell": {"a": 10.077}, "sites": [["Cu", "4a", 0, 0, 0], ["Hg", "4c", 0.25, 0.25, 0.25], ["Cr", "16e", 0.6273, 0.6273, 0.6273], ["S", "16e", 0.3908, 0.3908, 0.3908], ["S", "16e", 0.8671, 0.8671, 0.8671]], "relaxed_in": "r²SCAN", "starting_structure": "a calculated one, made by putting other elements into a structure from the Materials Project or the Crystallography Open Database and relaxing it with the learned potential PET-OMat"}, "values": {"sites": {"Cu": {"Vzz_1e21_V_per_m2": 0.0}, "Hg": {"Vzz_1e21_V_per_m2": 0.0}, "Cr": {"Vzz_1e21_V_per_m2": -0.91, "asymmetry": 0.0, "isotope": "53Cr", "quadrupole_coupling_size_MHz": 3.3, "highest_NQR_line_MHz": 1.65}, "S1": {"Vzz_1e21_V_per_m2": 4.73, "asymmetry": 0.0, "Vzz_axis": "along ⟨111⟩ (towards a neighbouring Hg)", "isotope": "33S", "quadrupole_coupling_size_MHz": 7.93, "highest_NQR_line_MHz": 3.96}, "S2": {"Vzz_1e21_V_per_m2": 1.7, "asymmetry": 0.0, "Vzz_axis": "along ⟨111⟩ (towards a neighbouring Cu)", "isotope": "33S", "quadrupole_coupling_size_MHz": 2.85, "highest_NQR_line_MHz": 1.42}}}, "ground_state": {"method": "r²SCAN", "program": "dft", "energy_above_hull_meV_per_atom": 22, "magnetic_order": "ferromagnetic"}, "notes_on_the_results": {"notes": ["By Löwdin's projections, S1's p orbital along the axis of Vzz holds 1.56 electrons, and the two across it 1.59 each on average; S2's p orbital along the axis of Vzz holds 1.59 electrons, and the two across it 1.59 each on average. These counts move charge from anions to cations, so they compare only between sites with like neighbours, and to about 0.03 electron. In our tests an imbalance of under 0.2 electron followed the gradient poorly.", "At Cr, a coarser mesh of k-points may change the gradient by up to a quarter, or by 0.04 × 10²¹ V/m² where it is small.", "The remaining notes are on the crystal's structure and ground state.", "The ground state's Fermi level lies about 0.2 eV below a gap of about 0.4 eV, with 1 hole between them for every 14 atoms."]}, "run_times": {"this_property": ["r²SCAN single point with electric field gradients (14 atoms, 9×9×9 k-mesh, spin-polarised): 61 s on 16 vCPUs (Intel Xeon).", "r²SCAN single point with electric field gradients (14 atoms, 7×7×7 k-mesh, spin-polarised): 40 s on 4 vCPUs (AMD EPYC).", "r²SCAN single point (14 atoms, 8×8×8 k-mesh, spin-polarised): 52 s on 16 vCPUs (Intel Xeon).", "Together these used 33 vCPU-minutes."]}}